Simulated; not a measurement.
{"formula": "Sr10Mg5W3Mo2O30", "space_group": "I4/m", "property": "band gap", "method": {"name": "HSE06, without phonons or spin–orbit coupling, but for the values that name the coupling", "program": "dft", "known_error": "In our tests on 25 oxides of early transition metals to which it gave 2 to 4 eV, HSE06 missed the measured gap, mostly an edge of absorption, by 0.4 eV on average, and was usually too wide."}, "notes": ["Whether the gap is direct is left open, since the calculated cell is nearly 5 copies of a smaller one, whose bands it folds together.", "The change that spin–orbit coupling makes to the gap is from HSE06 made self-consistent with it."], "values": {"band_gap_eV": 3.66, "gap_type": null, "least_direct_gap_eV": null, "band_gap_with_spin_orbit_eV": 3.65}, "structure": {"cell": {"a": 5.566, "c": 39.827}, "sites": [["Sr", "4d", 0, 0.5, 0.25], ["Sr", "8g", 0, 0.5, 0.0501], ["Sr", "8g", 0, 0.5, 0.1504], ["Mg", "2a", 0, 0, 0], ["Mg", "4e", 0, 0, 0.2001], ["Mg", "4e", 0, 0, 0.3999], ["W", "2b", 0, 0, 0.5], ["W", "4e", 0, 0, 0.1001], ["Mo", "4e", 0, 0, 0.2999], ["O", "4e", 0, 0, 0.0519], ["O", "4e", 0, 0, 0.1484], ["O", "4e", 0, 0, 0.2518], ["O", "4e", 0, 0, 0.348], ["O", "4e", 0, 0, 0.4518], ["O", "8h", 0.2235, 0.2947, 0], ["O", "16i", 0.2049, 0.7232, 0.1001], ["O", "16i", 0.2061, 0.7247, 0.2999]], "relaxed_in": "r²SCAN", "starting_structure": "a calculated one from the Materials Project"}, "ground_state": {"method": "r²SCAN", "program": "dft", "energy_above_hull_meV_per_atom": 0, "band_gap_eV": 2.68, "band_gap_with_spin_orbit_eV": 2.67, "magnetic_order": "none"}, "notes_on_the_results": {"notes": ["The remaining notes are on the crystal's structure and ground state.", "The crystal's relaxation began in space group P-1 with 50 atoms in the primitive cell, and ended within 0.03 Å of the higher symmetry of space group I4/m."]}, "run_times": {"this_property": ["HSE06 single point with band energies (50 atoms, 16 k-points, bands at 7 k-points): 2.4 min on 32 vCPUs (AMD EPYC).", "HSE06 single point with band energies (50 atoms, 9 k-points, bands at 2 k-points): 36 s on 16 vCPUs (AMD EPYC).", "HSE06+SOC single point with band energies (50 atoms, 9 k-points, bands at 2 k-points): 3.6 min on 32 vCPUs (AMD EPYC).", "Together these used 3.3 vCPU-hours."]}}